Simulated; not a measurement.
{"material": "amorphous Sb₃₈Ge₃₂Se₃₀", "family": "selector and phase-change alloys", "design": {"base": "Se", "second": "Ge", "second_percent": 32, "third": "Sb", "third_percent": 38, "fourth": null, "fourth_percent": 0}, "nominal_atomic_percent": {"Ge": 32.0, "Sb": 38.0, "Se": 30.0}, "method": "One cell of this glass, which learned potentials quenched from the melt and DFT then relaxed. One cell's values scatter about the glass's. The melts were cooled under a load, which was chosen to bring six trial glasses near their measured densities. So fast a quench leaves more disorder than a real glass has, and the composition may really crystallise or unmix. VASP then calculated the cells in r²SCAN+rVV10 at one k-point, without spin. A cell counts as relaxed if no force is over 0.15 eV/Å. A learned potential proposes how the ions follow a strain or a field, and directions in which it slides are pinned. That can leave one cell's modulus a fifth too high. The moduli are Voigt's averages, an upper bound. Neighbours are counted within 0.4 Å of the sum of their covalent radii but not across four-membered rings, and their means are over the atoms. The mean bond length averages each kind of bond's median. The formation energy is from the elements' crystals and molecules, whose runs had their own cutoff and k-meshes, with no correction. The electrons' responses are plain r²SCAN's. The spectrum is of independent electrons on a finer mesh, with the empty bands raised by HSE06's shift. Tauc's line is fitted where α is 100,000 to 400,000 per cm. The index is at 1550 nm, from that spectrum alone. The index leaves out the defects' absorption, below the Tauc gap or under 0.25 eV in r²SCAN. A nearly gapless cell's index can be a fifth from the others'.", "check_against_measurements": {"summary": "Against measurements on chalcogenide films and glasses, this method's mean error, and its root-mean-square error in a change, were: density 3% low and 4% (32 cases, and 1 with no value); Young's modulus 14% low and 20% (32 cases); index 7% high and 11% (18 cases); dielectric constant κ 4% high and 24% (8 cases, and 2 with no value); Tauc gap 22% low and 29% (27 cases). Over amorphous materials of all sorts, they were 1% high and 2% for 50 bond lengths, and 1% high and 13% for 53 coordination numbers. Between like materials the Tauc gap did no better than predicting no change. There were too few cases to judge dielectric constant κ. No formation energy or thermal conductivity was compared.", "properties": {"density": {"bar": "met", "least_change_taken_as_resolved": "10%"}, "Young's modulus": {"bar": "missed, with an error in a change of 20%, against a bar of 13% and 44% for predicting no change", "least_change_taken_as_resolved": "22%"}, "refractive index": {"bar": "missed, with an error in a change of 11%, against a bar of 3.5% and 22% for predicting no change", "least_change_taken_as_resolved": "13%"}, "mean bond length": {"bar": "missed, with an error in a change of 2.7% among films, against a bar of 2% and 22% for predicting no change", "least_change_taken_as_resolved": "4%"}, "mean coordination number": {"bar": "missed, with an error in a change of 13% (15% among films), against a bar of 10% and 69% for predicting no change", "least_change_taken_as_resolved": "17%"}}, "failed": {"Tauc gap, between like materials": "an error in a change of 29%, against a bar of 9% and 24% for predicting no change"}}, "atoms_in_the_cell": {"Ge": 32, "Sb": 38, "Se": 30}, "density_g_per_cm3": 5.368, "youngs_modulus_gpa": 30.613, "mean_coordination": 3.1, "mean_bond_length_angstrom": 2.646, "formation_energy_ev_per_atom": 0.0, "refractive_index": 4.943, "tauc_gap_ev": 0.367, "bulk_modulus_gpa": 22.594, "shear_modulus_gpa": 12.013, "hse06_gap_between_levels_at_gamma_ev": 0.602, "failures": ["It gave no response to a field. Its ε∞ was very uneven or far too large, as a level in the gap can make it, and is left out."], "structure_from_the_learned_potential": {"cubic_cell_side_angstrom": 14.15, "positions_angstrom": {"Ge": [[12.933, 10.566, 0.731], [4.101, 0.906, 7.84], [13.805, 9.244, 4.392], [10.539, 9.763, 4.722], [11.502, 4.099, 0.451], [13.253, 1.815, 12.59], [2.478, 2.921, 4.343], [5.579, 4.235, 8.134], [3.051, 5.142, 5.498], [1.963, 9.202, 13.314], [8.636, 10.973, 5.645], [0.385, 12.449, 11.039], [7.388, 5.825, 10.652], [11.335, 9.051, 12.092], [13.647, 3.506, 6.212], [3.28, 13.751, 2.13], [3.096, 10.745, 4.227], [10.719, 4.672, 4.424], [5.684, 4.905, 12.266], [1.387, 10.824, 9.451], [3.003, 13.753, 5.874], [9.593, 7.976, 3.46], [4.609, 10.296, 2.352], [13.766, 6.832, 3.694], [2.123, 5.409, 14.022], [4.21, 9.22, 0.153], [9.496, 6.632, 9.508], [1.452, 6.517, 2.055], [1.698, 9.371, 5.789], [7.628, 3.673, 9.365], [7.756, 9.852, 10.609], [2.998, 3.208, 0.814]], "Sb": [[0.872, 6.864, 9.239], [11.447, 6.223, 2.416], [10.823, 2.204, 11.608], [6.191, 5.872, 2.328], [7.592, 1.185, 10.211], [13.347, 0.881, 8.484], [9.128, 12.199, 1.893], [13.355, 0.284, 0.593], [9.42, 0.538, 13.489], [0.965, 0.942, 10.819], [3.868, 9.834, 9.249], [5.509, 8.536, 11.243], [3.183, 3.326, 8.657], [10.073, 0.088, 5.738], [3.59, 3.363, 11.489], [10.795, 0.242, 9.582], [2.428, 7.025, 11.707], [11.468, 12.614, 13.51], [4.682, 6.548, 0.045], [8.023, 6.838, 5.339], [10.945, 1.608, 1.573], [7.83, 13.069, 4.275], [11.621, 11.402, 3.012], [5.538, 3.109, 1.925], [7.225, 9.158, 6.968], [8.303, 9.308, 1.548], [2.649, 0.782, 13.927], [12.659, 13.345, 4.799], [6.938, 2.944, 13.592], [10.404, 6.051, 6.745], [11.897, 11.963, 10.769], [12.196, 8.953, 6.557], [7.739, 2.459, 5.557], [5.698, 12.069, 8.493], [3.08, 7.716, 7.481], [12.534, 11.756, 7.247], [5.211, 1.067, 12.173], [9.482, 4.904, 12.873]], "Se": [[5.258, 12.494, 1.618], [11.14, 6.599, 11.339], [8.412, 6.23, 0.739], [4.694, 11.972, 5.53], [0.359, 5.698, 5.76], [3.407, 6.658, 3.55], [5.51, 10.568, 12.878], [1.624, 12.348, 3.149], [6.586, 0.698, 7.841], [1.52, 11.609, 12.998], [13.621, 4.08, 13.361], [11.367, 8.717, 0.411], [12.996, 3.491, 8.47], [9.666, 12.249, 7.448], [8.7, 3.764, 3.509], [9.048, 9.753, 12.553], [0.947, 8.837, 1.357], [9.266, 3.545, 7.513], [7.375, 12.193, 10.51], [5.863, 6.548, 8.806], [12.101, 2.74, 4.593], [5.661, 4.106, 5.745], [3.751, 13.458, 9.624], [1.194, 11.452, 7.105], [9.232, 9.093, 8.811], [4.077, 1.045, 4.058], [6.432, 9.311, 3.495], [1.083, 1.772, 5.932], [13.876, 9.124, 9.738], [1.146, 3.101, 2.408]]}}, "structure_relaxed_by_dft": {"cubic_cell_side_angstrom": 14.233, "positions_angstrom": {"Ge": [[13.5, 10.123, 0.488], [4.215, 0.933, 7.992], [13.801, 9.28, 4.475], [10.523, 9.828, 4.776], [11.847, 4.04, 0.377], [13.417, 1.566, 12.604], [2.425, 3.075, 4.394], [5.561, 4.232, 8.249], [2.967, 5.299, 5.538], [1.558, 9.743, 13.482], [8.632, 11.011, 5.731], [0.424, 12.511, 10.965], [7.429, 5.904, 10.696], [11.494, 8.843, 11.96], [13.656, 3.62, 6.159], [3.336, 14.095, 2.225], [3.095, 11.073, 4.254], [10.665, 4.703, 4.345], [5.876, 4.912, 12.464], [1.447, 10.905, 9.343], [3.06, 13.99, 6.021], [9.534, 8.038, 3.527], [4.563, 10.551, 2.375], [13.605, 6.899, 3.662], [2.318, 5.804, 14.198], [3.905, 9.416, 0.246], [9.508, 6.686, 9.478], [1.396, 6.799, 2.162], [1.71, 9.601, 5.721], [7.636, 3.677, 9.481], [7.716, 9.554, 11.035], [2.942, 3.563, 0.908]], "Sb": [[1.464, 6.768, 8.903], [11.242, 6.307, 2.302], [10.836, 1.861, 11.928], [6.411, 6.056, 2.277], [7.695, 1.213, 10.377], [13.308, 0.962, 8.444], [9.237, 12.007, 1.884], [13.479, 0.022, 0.56], [9.44, 0.104, 13.787], [0.949, 0.882, 10.635], [3.943, 10.031, 9.226], [4.711, 8.318, 11.378], [3.177, 3.295, 8.865], [10.036, 0.042, 5.539], [3.691, 3.476, 11.68], [10.789, 0.203, 9.659], [1.793, 7.366, 11.846], [11.594, 12.359, 13.644], [4.784, 6.81, 0.063], [7.925, 6.945, 5.419], [11.154, 1.494, 1.476], [7.821, 13.0, 4.156], [11.892, 11.199, 2.983], [5.445, 3.378, 1.971], [7.401, 9.168, 7.243], [8.036, 9.261, 1.622], [2.71, 1.104, 14.142], [12.642, 13.288, 4.783], [7.009, 2.89, 13.848], [10.277, 5.948, 6.751], [12.008, 11.974, 10.793], [12.137, 9.001, 6.654], [7.703, 2.458, 5.572], [5.99, 12.149, 8.699], [3.445, 8.075, 7.228], [12.478, 11.801, 7.313], [5.151, 1.105, 12.431], [9.804, 4.574, 12.748]], "Se": [[5.202, 12.737, 1.557], [11.255, 6.36, 11.175], [8.506, 6.125, 0.678], [4.72, 12.206, 5.632], [0.27, 5.846, 5.719], [3.34, 6.822, 3.651], [5.234, 10.471, 12.812], [1.642, 12.735, 3.246], [6.699, 0.692, 8.003], [1.97, 12.052, 12.743], [13.864, 3.824, 13.221], [12.48, 8.02, 14.108], [12.912, 3.573, 8.409], [9.641, 12.445, 7.454], [8.686, 3.643, 3.465], [9.334, 9.62, 12.876], [1.138, 9.257, 1.998], [9.235, 3.518, 7.515], [7.511, 12.066, 10.791], [5.784, 6.538, 8.931], [12.189, 2.85, 4.473], [5.616, 4.138, 5.847], [3.872, 13.489, 9.694], [1.07, 11.621, 7.046], [9.422, 9.166, 9.03], [4.126, 1.24, 4.193], [6.333, 9.573, 3.634], [1.037, 1.89, 5.994], [0.094, 8.909, 9.642], [1.076, 3.284, 2.458]]}}, "run_times": ["melt and quench on a learned NEP in LAMMPS, and an anneal on PET-MAD-S 1.6, 6 runs (100 atoms): 1,027 to 1,711 s each on 4 vCPUs (AMD EPYC).", "r²SCAN+rVV10 relaxation in VASP, 6 runs (100 atoms): 869 to 1,860 s each on 16 vCPUs (AMD EPYC, Intel Xeon).", "r²SCAN response to a field in VASP (100 atoms): 1,433 s on 16 vCPUs (Intel Xeon).", "r²SCAN+rVV10 force constants in VASP (100 atoms): 871 s on 16 vCPUs (AMD EPYC).", "r²SCAN+rVV10 elastic constants in VASP, 6 runs (100 atoms): 1,030 to 1,401 s each on 16 vCPUs (AMD EPYC).", "HSE06 levels in VASP, 4 runs (100 atoms): 123 to 285 s each on 16 vCPUs (AMD EPYC, Intel Xeon).", "r²SCAN optical spectrum in VASP, 4 runs (100 atoms): 259 to 647 s each on 16 vCPUs (AMD EPYC, Intel Xeon).", "r²SCAN response to a field in VASP, with no result, 3 runs: 56 to 177 s each on 16 vCPUs (AMD EPYC, Intel Xeon)."]}